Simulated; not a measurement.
{"formula": "HoScS3", "space_group": "Pnma", "property": "infrared spectrum", "method": {"name": "r²SCAN, from the harmonic vibrations at Γ and the Born charges", "program": "our DFT code", "known_error": "In our tests of r²SCAN on 200 measured infrared and Raman lines of 41 crystals, half of the frequencies were within 1.6% and nine in ten within 7%, soft ones worst, but no intensity was compared with a measurement; none of those tests used our PAW files with 4f in the core."}, "notes": ["By symmetry, the optical modes are 7Ag + 5B1g + 7B2g + 5B3g, seen in Raman spectra alone; 9B1u + 7B2u + 9B3u, seen in infrared spectra alone; and 8Au, seen in neither.", "Only a few kinds of bond are examined in naming a mode's motion, so it may also stretch others.", "The lines are at their harmonic, transverse frequencies. Stability away from Γ wasn't calculated. Intensities are areas, averaged over directions and for a mole of the formula as it's written. A relative one has the largest as 100, and is null where symmetry forbids the line. Brackets give the direction of the field that is absorbed. Only the main shares of the kinetic energy are given.", "The remaining notes are on the crystal's structure and ground state.", "Ho is calculated as trivalent, with its 4f electrons held in the core, so their moment and levels are left out. Its PAW file is pslibrary's, regenerated with an added f projector that was set by agreement with VASP.", "The gap in r²SCAN is usually too narrow, but the 4f levels that are left out, above all Pr's and Tb's, can really lie inside a wide gap, and make the real one narrower still."], "structure": {"cell": {"a": 6.975, "b": 9.511, "c": 6.353}, "sites": [["Ho", "4c", 0.1008, 0.25, 0.4585], ["Sc", "4a", 0, 0, 0], ["S", "4c", 0.4504, 0.25, 0.6467], ["S", "8d", 0.1843, 0.5722, 0.6761]], "relaxed_in": "r²SCAN", "starting_structure": "a calculated one from the Materials Project"}, "values": {"infrared_active_lines": 25, "strongest_line_cm-1": 240, "its_intensity_km_per_mol": 674, "total_intensity_km_per_mol": 3583, "highest_polar_longitudinal_frequency_cm-1": 404, "lines": [{"frequency_cm-1": 25, "symmetry": "Au", "relative_intensity": null, "raman_active": false, "kinetic_energy": "Ho 60%, S 31%"}, {"frequency_cm-1": 63, "symmetry": "B1g", "relative_intensity": null, "raman_active": true, "kinetic_energy": "Ho 73%, S 27%"}, {"frequency_cm-1": 68, "symmetry": "B2g", "relative_intensity": null, "raman_active": true, "kinetic_energy": "Ho 91%"}, {"frequency_cm-1": 76, "symmetry": "B3g", "relative_intensity": null, "raman_active": true, "kinetic_energy": "Ho 94%"}, {"frequency_cm-1": 77, "symmetry": "Ag", "relative_intensity": null, "raman_active": true, "kinetic_energy": "Ho 93%"}, {"frequency_cm-1": 82, "symmetry": "B3u (∥ a)", "relative_intensity": 0, "raman_active": false, "kinetic_energy": "Ho 84%"}, {"frequency_cm-1": 88, "symmetry": "B1u (∥ c)", "relative_intensity": 0, "raman_active": false, "kinetic_energy": "Ho 76%"}, {"frequency_cm-1": 99, "symmetry": "Ag", "relative_intensity": null, "raman_active": true, "kinetic_energy": "Ho 91%"}, {"frequency_cm-1": 105, "symmetry": "B2u (∥ b)", "relative_intensity": 12, "raman_active": false, "kinetic_energy": "S 42%, Ho 36%, Sc 23%"}, {"frequency_cm-1": 110, "symmetry": "B2u (∥ b)", "relative_intensity": 5, "raman_active": false, "kinetic_energy": "Sc 63%, S 36%"}, {"frequency_cm-1": 110, "symmetry": "Au", "relative_intensity": null, "raman_active": false, "kinetic_energy": "Sc 49%, Ho 28%, S 23%"}, {"frequency_cm-1": 112, "symmetry": "B1u (∥ c)", "relative_intensity": 13, "raman_active": false, "kinetic_energy": "Ho 45%, S 31%, Sc 24%"}, {"frequency_cm-1": 120, "symmetry": "B2g", "relative_intensity": null, "raman_active": true, "kinetic_energy": "Ho 96%"}, {"frequency_cm-1": 129, "symmetry": "B3u (∥ a)", "relative_intensity": 3, "raman_active": false, "kinetic_energy": "Sc 45%, Ho 32%, S 23%"}, {"frequency_cm-1": 142, "symmetry": "Au", "relative_intensity": null, "raman_active": false, "kinetic_energy": "Sc 50%, S 45%"}, {"frequency_cm-1": 146, "symmetry": "Au", "relative_intensity": null, "raman_active": false, "kinetic_energy": "S 61%, Sc 35%"}, {"frequency_cm-1": 154, "symmetry": "B3u (∥ a)", "relative_intensity": 19, "raman_active": false, "kinetic_energy": "S 74%"}, {"frequency_cm-1": 167, "symmetry": "Ag", "relative_intensity": null, "raman_active": true, "kinetic_energy": "S 90%"}, {"frequency_cm-1": 170, "symmetry": "B1g", "relative_intensity": null, "raman_active": true, "kinetic_energy": "S 81%, Ho 19%"}, {"frequency_cm-1": 174, "symmetry": "B3g", "relative_intensity": null, "raman_active": true, "kinetic_energy": "S 96%"}, {"frequency_cm-1": 176, "symmetry": "B1u (∥ c)", "relative_intensity": 48, "raman_active": false, "kinetic_energy": "S 65%, Sc 34%"}, {"frequency_cm-1": 179, "symmetry": "B2u (∥ b)", "relative_intensity": 42, "raman_active": false, "kinetic_energy": "Sc 53%, S 46%"}, {"frequency_cm-1": 184, "symmetry": "B3u (∥ a)", "relative_intensity": 8, "raman_active": false, "kinetic_energy": "S 92%"}, {"frequency_cm-1": 184, "symmetry": "B2g", "relative_intensity": null, "raman_active": true, "kinetic_energy": "S 97%"}, {"frequency_cm-1": 185, "symmetry": "Ag", "relative_intensity": null, "raman_active": true, "kinetic_energy": "S 99%"}, {"frequency_cm-1": 185, "symmetry": "B1u (∥ c)", "relative_intensity": 2, "raman_active": false, "kinetic_energy": "S 83%"}, {"frequency_cm-1": 205, "symmetry": "B2u (∥ b)", "relative_intensity": 13, "raman_active": false, "kinetic_energy": "S 73%, Sc 18%"}, {"frequency_cm-1": 206, "symmetry": "B2g", "relative_intensity": null, "raman_active": true, "kinetic_energy": "S 94%"}, {"frequency_cm-1": 208, "symmetry": "Au", "relative_intensity": null, "raman_active": false, "kinetic_energy": "S 61%, Sc 39%"}, {"frequency_cm-1": 215, "symmetry": "B1u (∥ c)", "relative_intensity": 7, "raman_active": false, "kinetic_energy": "Sc 45%, S 44%"}, {"frequency_cm-1": 218, "symmetry": "B3u (∥ a)", "relative_intensity": 5, "raman_active": false, "kinetic_energy": "S 57%, Sc 34%"}, {"frequency_cm-1": 225, "symmetry": "B1g", "relative_intensity": null, "raman_active": true, "kinetic_energy": "S 96%"}, {"frequency_cm-1": 240, "symmetry": "B3u (∥ a)", "relative_intensity": 100, "raman_active": false, "kinetic_energy": "Sc 50%, S 46%", "motion": "stretches Sc–S"}, {"frequency_cm-1": 255, "symmetry": "B3g", "relative_intensity": null, "raman_active": true, "kinetic_energy": "S 98%"}, {"frequency_cm-1": 257, "symmetry": "Ag", "relative_intensity": null, "raman_active": true, "kinetic_energy": "S 99%"}, {"frequency_cm-1": 262, "symmetry": "B1u (∥ c)", "relative_intensity": 32, "raman_active": false, "kinetic_energy": "Sc 66%, S 29%", "motion": "stretches Sc–S"}, {"frequency_cm-1": 270, "symmetry": "B3g", "relative_intensity": null, "raman_active": true, "kinetic_energy": "S 100%", "motion": "stretches Sc–S"}, {"frequency_cm-1": 272, "symmetry": "Ag", "relative_intensity": null, "raman_active": true, "kinetic_energy": "S 96%"}, {"frequency_cm-1": 273, "symmetry": "B2u (∥ b)", "relative_intensity": 37, "raman_active": false, "kinetic_energy": "Sc 67%, S 33%", "motion": "stretches Sc–S"}, {"frequency_cm-1": 274, "symmetry": "B2g", "relative_intensity": null, "raman_active": true, "kinetic_energy": "S 97%"}, {"frequency_cm-1": 276, "symmetry": "Au", "relative_intensity": null, "raman_active": false, "kinetic_energy": "S 63%, Sc 36%", "motion": "stretches Sc–S"}, {"frequency_cm-1": 287, "symmetry": "B1g", "relative_intensity": null, "raman_active": true, "kinetic_energy": "S 100%", "motion": "stretches Sc–S"}, {"frequency_cm-1": 289, "symmetry": "Au", "relative_intensity": null, "raman_active": false, "kinetic_energy": "Sc 56%, S 43%", "motion": "stretches Sc–S"}, {"frequency_cm-1": 290, "symmetry": "B2u (∥ b)", "relative_intensity": 43, "raman_active": false, "kinetic_energy": "S 81%, Sc 19%", "motion": "stretches Sc–S"}, {"frequency_cm-1": 294, "symmetry": "B3u (∥ a)", "relative_intensity": 19, "raman_active": false, "kinetic_energy": "Sc 49%, S 47%", "motion": "stretches Sc–S"}, {"frequency_cm-1": 302, "symmetry": "B1u (∥ c)", "relative_intensity": 9, "raman_active": false, "kinetic_energy": "S 84%"}, {"frequency_cm-1": 302, "symmetry": "Ag", "relative_intensity": null, "raman_active": true, "kinetic_energy": "S 100%", "motion": "stretches Sc–S"}, {"frequency_cm-1": 304, "symmetry": "B1u (∥ c)", "relative_intensity": 7, "raman_active": false, "kinetic_energy": "S 50%, Sc 48%", "motion": "stretches Sc–S"}, {"frequency_cm-1": 306, "symmetry": "B2g", "relative_intensity": null, "raman_active": true, "kinetic_energy": "S 98%"}, {"frequency_cm-1": 315, "symmetry": "B2u (∥ b)", "relative_intensity": 3, "raman_active": false, "kinetic_energy": "S 58%, Sc 41%", "motion": "stretches Sc–S"}, {"frequency_cm-1": 315, "symmetry": "B3u (∥ a)", "relative_intensity": 51, "raman_active": false, "kinetic_energy": "S 81%, Sc 19%", "motion": "stretches Sc–S"}, {"frequency_cm-1": 324, "symmetry": "B1g", "relative_intensity": null, "raman_active": true, "kinetic_energy": "S 97%", "motion": "stretches Sc–S"}, {"frequency_cm-1": 325, "symmetry": "Au", "relative_intensity": null, "raman_active": false, "kinetic_energy": "S 73%, Sc 27%", "motion": "stretches Sc–S"}, {"frequency_cm-1": 330, "symmetry": "B3u (∥ a)", "relative_intensity": 4, "raman_active": false, "kinetic_energy": "Sc 59%, S 41%", "motion": "stretches Sc–S"}, {"frequency_cm-1": 333, "symmetry": "B1u (∥ c)", "relative_intensity": 48, "raman_active": false, "kinetic_energy": "S 69%, Sc 30%", "motion": "stretches Sc–S"}, {"frequency_cm-1": 357, "symmetry": "B2g", "relative_intensity": null, "raman_active": true, "kinetic_energy": "S 100%", "motion": "stretches Sc–S"}, {"frequency_cm-1": 362, "symmetry": "B3g", "relative_intensity": null, "raman_active": true, "kinetic_energy": "S 100%", "motion": "stretches Sc–S"}]}, "ground_state": {"method": "r²SCAN", "program": "our DFT code", "energy_above_hull_meV_per_atom": 9, "magnetic_order_without_4f_moments": "none"}, "notes_on_the_results": {"notes": ["The Born charges, as means over directions and each element's atoms, are 3.97 for Ho, 4.17 for Sc and −2.71 for S. A line's dipole needn't follow from the mean Born charges, since their principal values run from −3.69 to −1.72 for S.", "The remaining notes are on the crystal's structure and ground state.", "The crystal's relaxation began in space group Pna2_1 with 20 atoms in the primitive cell, and ended within 0.03 Å of the higher symmetry of space group Pnma."]}, "run_times": {"this_property": ["Our DFT code, r²SCAN DFPT Γ-point phonons, permittivity and Born charges with their ground state (20 atoms, 36 k-points, 384-point k-mesh for the field's response in a reduced basis): 12 min on 16 vCPUs (AMD EPYC)."]}}